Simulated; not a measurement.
{"formula": "B3AsO6", "space_group": "C2", "property": "Raman spectrum", "method": {"name": "harmonic modes at Γ, from force constants, Born charges and Raman tensors by perturbation theory in r²SCAN, with Placzek's formula for a powder's areas at 532 nm and 300 K, off resonance", "program": "The DFT code, with our own scripts for the modes, their symmetries and their areas", "known_error": "In our tests on 40 insulators, half of 110 measured Raman lines were met within 1.4%, and nine in ten within 7%; the line of largest area was the one that is measured strongest in 8 of 10 crystals (whose spectra we took from memory), and no efficiency was set against a measured one."}, "notes": ["Strongest means of largest area. Widths aren't calculated, and a narrow line may stand taller.", "Only a few kinds of bond are examined in naming a mode's motion, so it may also stretch others.", "The remaining notes are on the crystal's structure and ground state.", "The gap in r²SCAN is typically 20 to 30% too narrow, by our tests."], "caution": "Some of these results are doubtful; see the notes after them.", "values": {"lines_allowed_by_symmetry": 27, "strongest_line_cm-1": 614, "strongest_line_percent_of_area": 25, "strongest_line_efficiency_1e-9_per_cm_per_sr": 77, "total_efficiency_1e-9_per_cm_per_sr": 310, "lines": [{"frequency_cm-1": 102, "symmetry": "B", "area_percent_of_strongest": 25, "kinetic_energy_and_motion": "As 55%, O 36%"}, {"frequency_cm-1": 126, "symmetry": "B", "area_percent_of_strongest": 9, "kinetic_energy_and_motion": "O 92%"}, {"frequency_cm-1": 208, "symmetry": "A", "area_percent_of_strongest": 25, "kinetic_energy_and_motion": "O 81%"}, {"frequency_cm-1": 223, "symmetry": "B", "area_percent_of_strongest": 6, "kinetic_energy_and_motion": "O 60%, As 33%"}, {"frequency_cm-1": 234, "symmetry": "B", "area_percent_of_strongest": 5, "kinetic_energy_and_motion": "O 87%"}, {"frequency_cm-1": 280, "symmetry": "A", "area_percent_of_strongest": 11, "kinetic_energy_and_motion": "O 87%"}, {"frequency_cm-1": 310, "symmetry": "A", "area_percent_of_strongest": 14, "kinetic_energy_and_motion": "O 60%, As 30%"}, {"frequency_cm-1": 332, "symmetry": "B", "area_percent_of_strongest": 7, "kinetic_energy_and_motion": "O 79%, B 15%"}, {"frequency_cm-1": 389, "symmetry": "A", "area_percent_of_strongest": 3, "kinetic_energy_and_motion": "O 97%"}, {"frequency_cm-1": 415, "symmetry": "A", "area_percent_of_strongest": 70, "kinetic_energy_and_motion": "O 68%, B 21%"}, {"frequency_cm-1": 504, "symmetry": "B", "area_percent_of_strongest": 28, "kinetic_energy_and_motion": "O 78%, As 16%"}, {"frequency_cm-1": 614, "symmetry": "A", "area_percent_of_strongest": 100, "kinetic_energy_and_motion": "O 84%"}, {"frequency_cm-1": 633, "symmetry": "B", "area_percent_of_strongest": 3, "kinetic_energy_and_motion": "B 77%, O 22%"}, {"frequency_cm-1": 636, "symmetry": "A", "area_percent_of_strongest": 8, "kinetic_energy_and_motion": "B 71%, O 29%"}, {"frequency_cm-1": 670, "symmetry": "B", "area_percent_of_strongest": "<1", "kinetic_energy_and_motion": "O 86%"}, {"frequency_cm-1": 708, "symmetry": "A", "area_percent_of_strongest": 12, "kinetic_energy_and_motion": "O 81%, B 16%"}, {"frequency_cm-1": 722, "symmetry": "B", "area_percent_of_strongest": 4, "kinetic_energy_and_motion": "O 54%, B 44%"}, {"frequency_cm-1": 734, "symmetry": "A", "area_percent_of_strongest": 9, "kinetic_energy_and_motion": "O 72%, B 26%"}, {"frequency_cm-1": 814, "symmetry": "B", "area_percent_of_strongest": 2, "kinetic_energy_and_motion": "B 53%, O 46%; stretches B–O"}, {"frequency_cm-1": 944, "symmetry": "A", "area_percent_of_strongest": 4, "kinetic_energy_and_motion": "B 54%, O 46%; stretches B–O"}, {"frequency_cm-1": 955, "symmetry": "B", "area_percent_of_strongest": 4, "kinetic_energy_and_motion": "O 62%, B 37%; stretches B–O"}, {"frequency_cm-1": 1088, "symmetry": "A", "area_percent_of_strongest": 2, "kinetic_energy_and_motion": "O 87%; stretches B–O"}, {"frequency_cm-1": 1125, "symmetry": "B", "area_percent_of_strongest": 3, "kinetic_energy_and_motion": "B 54%, O 46%; stretches B–O"}, {"frequency_cm-1": 1209, "symmetry": "B", "area_percent_of_strongest": 4, "kinetic_energy_and_motion": "B 71%, O 29%; stretches B–O"}, {"frequency_cm-1": 1231, "symmetry": "A", "area_percent_of_strongest": 10, "kinetic_energy_and_motion": "B 72%, O 28%; stretches B–O"}, {"frequency_cm-1": 1396, "symmetry": "B", "area_percent_of_strongest": "<1", "kinetic_energy_and_motion": "B 71%, O 29%; stretches B–O"}, {"frequency_cm-1": 1486, "symmetry": "A", "area_percent_of_strongest": 32, "kinetic_energy_and_motion": "B 67%, O 33%; stretches B–O"}], "optical_modes_by_where_symmetry_allows_them": {"Raman and infrared": "13A + 14B"}, "mean_electronic_permittivity": 3.06}, "structure": {"cell": {"a": 6.969, "b": 5.096, "c": 6.286, "beta": 105.82}, "sites": [["B", "2a", 0, 0, 0], ["B", "4c", 0.2457, 0.8395, 0.797], ["As", "2b", 0, 0.2132, 0.5], ["O", "4c", 0.0913, 0.1767, 0.1933], ["O", "4c", 0.1522, 0.8361, 0.9561], ["O", "4c", 0.1929, 0.9848, 0.6058]], "relaxed_in": "r²SCAN", "starting_structure": "a calculated one from the Alexandria database"}, "ground_state": {"method": "r²SCAN", "program": "dft", "energy_above_hull_meV_per_atom": 8, "magnetic_order": "none"}, "notes_on_the_results": {"notes": ["The line at 415 cm⁻¹ is 70% as strong as the strongest, so the calculation's error could make them change places.", "In the vibration at 614 cm⁻¹, with the largest move of an atom taken as 0.1 Å, the first-order changes of length include −0.03 to +0.05 Å for B–O (1.33 to 1.51 Å long, and changing most at 1.51) and −0.07 Å for As–O (1.77 Å long).", "For the three strongest lines, the sites with at least 15% of the kinetic energy are: O1 (37%) and O3 (33%) in the A line at 614 cm⁻¹; O1 (30%), O2 (21%) and O3 (18%) in the A line at 415 cm⁻¹; B2 (67%) and O2 (25%) in the A line at 1486 cm⁻¹. An element's sites are numbered in the structure's order.", "Polar modes are given at their transverse frequencies, with only the Raman area that is scattered within about 15 cm⁻¹ of those. Their longitudinal and oblique waves scatter at other frequencies, up to 1542 cm⁻¹, and are left out of the lines, the total and the shares.", "A separate calculation of its harmonic spectrum, by frozen waves, found no imaginary mode at its own wavevectors."]}, "run_times": {"this_property": ["r²SCAN DFPT Γ-point phonons, permittivity and Born charges with their ground state (10 atoms, 96 k-points, further k-points of its own for the field's response): 18 s on 16 vCPUs (AMD EPYC).", "r²SCAN DFPT Raman tensors and χ⁽²⁾ with their ground state (10 atoms, 48 k-points, 100-point k-mesh for the density and further k-points of its own for the field's response): 27 s on 16 vCPUs (AMD EPYC).", "Together these used 12 vCPU-minutes."]}}